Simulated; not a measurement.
{"formula": "La3AuO", "space_group": "Pnma", "property": "relaxed structure and formation energy", "method": {"name": "r²SCAN+rVV10", "program": "our DFT code"}, "notes": ["A learned potential took the relaxation's first steps, and DFT finished it. No distortion of lower symmetry was looked for, except any that an order of spins or orbitals brings, so the crystal may be unstable against one.", "The values with spin–orbit coupling rest on a further run, with no atom moved. All the others leave it out. In our tests on six compounds, our DFT code and VASP differed by 0.01 eV per atom on average in the coupling's effect on the formation energy.", "The hull is built from a list of measured and predicted phases of these elements, in the same method. Most of those were relaxed by a learned potential and then loosely by DFT, which in a few left the potential's cell as it was.", "In our tests the cohesive energies of 22 transition metals missed by 0.4 eV per atom on average, and a compound carries its elements' errors in proportion.", "The states at the Fermi level are averaged over about 0.1 eV.", "A label such as La1 counts that element's sites, in the structure's order.", "The formation energy is relative to double hcp La, fcc Au and O₂ molecules.", "Our list of phases has no other structure of this formula, so none was compared."], "structure": {"cell": {"a": 7.322, "b": 10.152, "c": 6.755}, "sites": [["La", "4c", 0.0175, 0.25, 0.1124], ["La", "8d", 0.2025, 0.0496, 0.6943], ["Au", "4c", 0.4182, 0.25, 0.9459], ["O", "4a", 0, 0, 0]], "relaxed_in": "r²SCAN+rVV10", "before_relaxation": {"source": "a calculated one from the Alexandria database", "space_group": "Pnma", "cell": {"a": 7.382, "b": 10.228, "c": 6.786}, "sites": [["La", "4c", 0.0192, 0.25, 0.1087], ["La", "8d", 0.2013, 0.0481, 0.6911], ["Au", "4c", 0.4169, 0.25, 0.9452], ["O", "4a", 0, 0, 0]]}}, "values": {"formation_energy_eV_per_atom": -1.603, "energy_above_hull_meV_per_atom": 16, "cohesive_energy_eV_per_atom": 5.47, "band_gap_eV": 0.0, "states_at_fermi_level_per_eV_per_atom": 0.59, "unenhanced_sommerfeld_coefficient_mJ_per_K2_per_mol_of_atoms": 1.39, "density_g_per_cm3": 8.33, "volume_Å3_per_atom": 25.1, "magnetic_order": "none", "formation_energy_with_spin_orbit_eV_per_atom": -1.619, "band_gap_with_spin_orbit_eV": 0.0, "states_at_fermi_level_with_spin_orbit_per_eV_per_atom": 0.59, "dimensions_of_bonding": 3, "is_polar": false, "nearest_neighbours_Å": {"La–O": 2.59, "La–Au": 3.06}, "neighbours": {"La1": "2 O at 2.65 Å (146° apart), 2 Au at 3.07 and 3.14 Å and 8 La (2 at 3.68, 4 at 3.71 and 2 at 3.73 Å)", "La2": "2 O at 2.59 Å (148° apart), 3 Au (1 at 3.06, 1 at 3.09 and 1 at 3.58 Å) and 8 La at 3.59 to 3.74 Å", "Au": "8 La (6 at 3.06 to 3.14 and 2 at 3.58 Å)", "O": "6 La (4 at 2.59 and 2 at 2.65 Å) [OLa₆ octahedron]"}, "lowest_mixture_of_other_formulas": [{"formula": "La2Au", "space_group": "Pnma", "share_of_atoms": 0.6, "formation_energy_eV_per_atom": -0.61, "structure_is_from": "the Materials Project"}, {"formula": "LaO", "space_group": "Fm-3m", "share_of_atoms": 0.4, "formation_energy_eV_per_atom": -3.13, "structure_is_from": "the Materials Project"}], "energy_above_that_mixture_meV_per_atom": 16}, "notes_on_the_results": {"notes": ["The relaxed crystal is itself among the listed phases, one from Alexandria.", "No lower state came from starting with parallel spins. The first, coarse run had moments, which died in the relaxation."], "on_the_method": {"known_error": "On compounds with a large volume per atom in our tests, it missed measured formation enthalpies by 0.06 eV per atom and volumes by 1.7% on average. Its competing phases and elements may have used any of our builds. Put on one zero, their energies agreed within 0.13 meV per atom in nine of ten, but about one magnetic run in fifty ended in another state."}}, "run_times": {"relaxation_and_ground_state": ["The learned potential PET-MAD, first guess at the structure, which DFT may not use (20 atoms): 13 s on 4 vCPUs (Intel Xeon).", "Our DFT code, r²SCAN+rVV10 single point (20 atoms, 24 k-points, spin-polarised): 61 s on 4 vCPUs (AMD EPYC).", "Our DFT code, r²SCAN+rVV10 single point, 4 runs (20 atoms): from 12 s (72 k-points, light settings) to 28 s (72 k-points, spin-polarised, light settings) on 16 vCPUs (AMD EPYC), summing to 82 s.", "Our DFT code, r²SCAN+rVV10 relaxation, 2 runs (20 atoms, 90 k-points, spin-polarised, 5 steps): 65 s to 1.8 min each on 16 vCPUs (AMD EPYC).", "Our DFT code, r²SCAN+rVV10 single point with band energies (20 atoms, 96 k-points, bands at 114 k-points): 59 s on 16 vCPUs (AMD EPYC).", "Our DFT code, r²SCAN+rVV10 single point with density of states (20 atoms, 54 k-points, 432-point k-mesh for the density of states): 42 s on 16 vCPUs (AMD EPYC).", "Our DFT code, r²SCAN+rVV10+SOC single point with density of states (20 atoms, 54 k-points, 432-point k-mesh for the density of states): 2.7 min on 16 vCPUs (AMD EPYC).", "Together these used 2.4 vCPU-hours."]}}